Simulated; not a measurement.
{"formula": "K2ScNpSe4", "space_group": "P2/m", "property": "Mössbauer parameters", "of": {"nucleus": "237Np"}, "method": {"name": "r²SCAN+rVV10", "program": "dft", "known_error": "In our tests its isomer shifts missed 6 measured ones by 6 mm/s on average, of a range of 92."}, "notes": ["The parameters are for atoms at rest. They are calculated with harder PAW data than usual. Velocities are for the γ ray of 59.54 keV. The coupling is eQVzz, for the ground level's tabulated quadrupole moment Q of +3886 mb (Stone, IAEA, INDC(NDS)-0833, 2021).", "The isomer shift is against NpAl₂, from the density at the nucleus by a straight line that is fitted to the measured shifts of 6 sites. So few sites, of which only one is in a metal, make the known error itself unsure. The one of Np(VI) was missed by 16 mm/s when it was left out of the fit. We haven't compared this nucleus's calculated couplings with measured ones.", "Spin–orbit coupling is left out, which can move the gradients at and beside Np. In our tests it moved some heavy elements' by next to nothing, and Bi's in Bi₂Se₃ by over half.", "The gradients are those of the magnetic state, whose order, uneven filling of the orbitals or slight distortion can give a site a gradient or an asymmetry that the structure's symmetry forbids.", "The remaining notes are on the crystal's structure and ground state.", "A partly filled 5f shell has several states in r²SCAN, and a calculation can end in one that is up to 0.1 eV per atom above the lowest, with another gap and another ranking of the magnetic orders.", "The ground state's moments on neptunium are the spins alone, without the orbital moments that spin–orbit coupling brings. The real moments on neptunium, and their order, may be quite different, or they may vanish.", "r²SCAN puts the filled 5f levels of neptunium too high and the empty ones too low, so the real gap may be much wider than r²SCAN's.", "r²SCAN+rVV10 can choose the wrong magnetic order, or give one to a crystal that really has none."], "caution": "The crystal's structure or ground state is in some doubt; see the notes after the results.", "structure": {"cell": {"a": 7.177, "b": 4.14, "c": 7.914, "beta": 107.53}, "sites": [["K", "1a", 0, 0, 0], ["K", "1e", 0.5, 0.5, 0], ["Sc", "1f", 0, 0.5, 0.5], ["Np", "1g", 0.5, 0, 0.5], ["Se", "2m", 0.2184, 0, 0.7011], ["Se", "2n", 0.2469, 0.5, 0.2917]], "relaxed_in": "r²SCAN+rVV10", "starting_structure": "a calculated one from the Alexandria database"}, "values": {"sites": {"Np": {"isomer_shift_mm_per_s": 21, "quadrupole_coupling_mm_per_s": null}}}, "ground_state": {"method": "r²SCAN+rVV10", "program": "dft", "energy_above_hull_meV_per_atom": 21, "magnetic_order": "ferromagnetic", "kind_of_order_is_decided_in_this_method": false}, "notes_on_the_results": {"notes": ["At Np the calculation gives a quadrupole coupling eQVzz of +25.35 mm/s, from Vzz = +13.0 at 64° to its shortest bond (to Se) and η = 0.41, with Vzz in 10²¹ V/m².", "No quadrupole coupling is given as a value, since the f shell may be partly filled, and this calculation can't be relied on for which of its orbitals are filled.", "No hyperfine field is given, since at Np it usually comes mostly from the 5f electrons' orbital moment, which needs spin–orbit coupling.", "The remaining notes are on the crystal's structure and ground state.", "The magnetic order is undecided, since the lowest states are too close to rank with confidence.", "The gap depends on the order: in r²SCAN+rVV10 and on the same k-points, another state, with opposed spins and no net moment, has a gap that is 0.09 eV wider."]}, "run_times": {"this_property": ["r²SCAN+rVV10 single point with electric field gradients (8 atoms, 240 k-points, spin-polarised, 800 eV cutoff): 9.4 min on 16 vCPUs (Intel Xeon)."]}}